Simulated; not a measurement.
{"formula": "C30H32Cl2Cu2N6O2S2", "space_group": "C2/m", "property": "Bader charges", "method": {"name": "r²SCAN+rVV10, with Bader's analysis of the density", "program": "our DFT code", "known_error": "In our tests on over 100 crystals, our DFT code's and VASP's mean charges of an element differed by 0.01 e in the median, and by about 0.3 e at most, in perchlorates, where our DFT code's match a calculation with all the electrons."}, "notes": ["Sites are numbered by element in the order of the structure's list, and are given only where an element's atoms differ by 0.05 e or more.", "A Bader charge is not an oxidation state: in a salt it's usually smaller, and in an alloy it also counts how the atoms share the space.", "Our own script averages the atoms' charges, and gives any maximum of the density on a bond between two like atoms of a non-metal or metalloid to those atoms.", "The remaining notes are on the crystal's structure and ground state.", "r²SCAN binds monovalent Cu in halides too weakly against divalent Cu and the metal, by 0.3 to 0.5 eV for each Cu atom in our tests against measurement. So it makes the real CuCl, CuBr and CuI unstable, and halides with less Cu too stable.", "r²SCAN+rVV10 puts Cu's and Ag's filled d levels too high, so such a compound's gap is typically 0.6 to 1.1 eV too narrow, and can close."], "values": {"mean_charges_e": {"N": -1.32, "H": 0.08, "Cu": 0.72, "C": 0.17, "O": -1.34, "S": 1.36, "Cl": -0.72}, "charges_of_unlike_sites_e": {"H1": 0.06, "H2": 0.05, "H3": 0.12, "H4": 0.1, "H5": 0.11, "H6": 0.08, "H7": 0.09, "H8": 0.06, "C1": 0.34, "C2": 0.39, "C3": 0.51, "C4": -0.04, "C5": -0.02, "C6": 0.52, "C7": -0.01, "C8": -0.21}, "mean_basin_volumes_Å3": {"N": 13.0, "H": 6.0, "Cu": 14.4, "C": 10.1, "O": 17.1, "S": 15.1, "Cl": 30.0}}, "structure": {"cell": {"a": 10.526, "b": 15.077, "c": 10.632, "beta": 119.71}, "sites": [["N", "4g", 0, 0.1871, 0], ["N", "8j", 0.011, 0.3275, 0.6623], ["H", "8j", 0.1168, 0.2271, 0.4726], ["H", "8j", 0.1026, 0.0796, 0.6486], ["H", "8j", 0.1293, 0.1394, 0.2827], ["H", "8j", 0.1345, 0.3438, 1.0194], ["H", "8j", 0.1397, 0.4192, 0.8178], ["H", "8j", 0.1527, 0.0798, 0.9209], ["H", "8j", 0.1959, 0.0851, 0.5443], ["H", "8j", 0.258, 0.1507, 0.7048], ["Cu", "4h", 0, 0.3969, 0.5], ["C", "4g", 0, 0.0927, 0], ["C", "8j", 0.0032, 0.2334, 0.8874], ["C", "8j", 0.0605, 0.2497, 0.3612], ["C", "8j", 0.0676, 0.2009, 0.2549], ["C", "8j", 0.079, 0.3137, 0.913], ["C", "8j", 0.0806, 0.3574, 0.7998], ["C", "8j", 0.0841, 0.0459, 0.9546], ["C", "8j", 0.2073, 0.0882, 0.652], ["O", "4i", 0.3313, 0, 0.8997], ["S", "4i", 0.3288, 0, 0.7577], ["Cl", "4i", 0.3027, 0, 0.3897]], "relaxed_in": "r²SCAN+rVV10", "starting_structure": "a measured one from the Crystallography Open Database"}, "ground_state": {"method": "r²SCAN+rVV10", "program": "our DFT code", "energy_above_hull_meV_per_atom": 230, "magnetic_order": "none"}, "run_times": {"this_property": ["Our DFT code, r²SCAN+rVV10 single point with Bader charges (76 atoms, 63 k-points): 45 s on 16 vCPUs (AMD EPYC)."]}}